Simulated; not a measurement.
{"series": "The ions of MCl5(PMe3), in the gas", "what_changes": "the central atom, M", "about": "These values are gathered from the members' own records, and the series may have further members that aren't given here. A pair of members is compared in the methods that have both. The methods disagree on it if two put it in opposite orders, each by more than any stated margin, and it's otherwise too close to tell if one is within that margin. Signs are counted likewise. A percentage is null where the mean size is within the margin. Agreement between methods doesn't show that they're right.", "quantities": [{"quantity": "the vertical ionisation energy, in eV", "methods_and_checks": ["Single points in PySCF, in a triple-zeta basis with diffuse functions (quadruple zeta for CCSD(T)), on ωB97X-D3(BJ) structures, with a shared spin–orbit shift and, unless the value is vertical, zero-point energy. A member may never have been made. The check that follows covers only the members that are marked as within it. On 24 measured vertical ionisation energies of transition metals' compounds (d⁰ and d¹⁰ halides and oxides, metallocenes and two carbonyls), ωB97M-V is off by a mean of 0.22 eV (2.3%), which passes the limit of 5% that was set beforehand, as do its trends."], "members": [{"member": "NbCl5(PMe3)", "ωB97M-V": 9.59, "PBE0-D3(BJ)": 9.31, "r²SCAN-D4": 9.13, "B2GP-PLYP-D3(BJ)": 9.45}, {"member": "TaCl5(PMe3)", "ωB97M-V": 9.69, "PBE0-D3(BJ)": 9.4, "r²SCAN-D4": 9.2, "B2GP-PLYP-D3(BJ)": 9.58}, {"member": "WCl5(PMe3)", "note": "ωB97M-V lies 0.34 eV outside the other functionals' range for this value, so the main value is unsure. In smaller compounds of transition metals where it did so, CCSD(T) usually lay towards the others.", "ωB97M-V": 8.18, "PBE0-D3(BJ)": 7.84, "r²SCAN-D4": 7.58, "B2GP-PLYP-D3(BJ)": 7.66}], "agreement": {"margin": 0.05, "all methods": {"on_each_member's_sign": {"agree": 3, "disagree": 0}, "on_each_pair's_order": {"agree": 3, "disagree": 0}}, "PBE0-D3(BJ) against ωB97M-V": {"on_each_member's_sign": {"agree": 3, "disagree": 0}, "on_each_pair's_order": {"agree": 3, "disagree": 0}, "mean_difference": -0.303, "mean_absolute_difference_as_percent_of_the_mean_size": 3.3, "mean_absolute_difference_in_changes_between_members_as_percent_of_their_mean_size": 4.0}, "r²SCAN-D4 against ωB97M-V": {"on_each_member's_sign": {"agree": 3, "disagree": 0}, "on_each_pair's_order": {"agree": 3, "disagree": 0}, "mean_difference": -0.517, "mean_absolute_difference_as_percent_of_the_mean_size": 5.6, "mean_absolute_difference_in_changes_between_members_as_percent_of_their_mean_size": 9.3}, "B2GP-PLYP-D3(BJ) against ωB97M-V": {"on_each_member's_sign": {"agree": 3, "disagree": 0}, "on_each_pair's_order": {"agree": 3, "disagree": 0}, "mean_difference": -0.257, "mean_absolute_difference_as_percent_of_the_mean_size": 2.8, "mean_absolute_difference_in_changes_between_members_as_percent_of_their_mean_size": 27.2}}}, {"quantity": "the adiabatic ionisation energy, in eV", "methods_and_checks": ["Single points in PySCF, in a triple-zeta basis with diffuse functions (quadruple zeta for CCSD(T)), on ωB97X-D3(BJ) structures, with a shared spin–orbit shift and, unless the value is vertical, zero-point energy. A member may never have been made. Each ion has the lowest form that any start reached. Other isomers weren't searched for, and may lie lower. The check that follows covers only the members that are marked as within it. On 23 measured adiabatic ionisation energies of transition metals' compounds (small oxides, carbonyls, Cp compounds and three monofluorides), ωB97M-V is off by a mean of 0.22 eV (2.9%), which passes the limit of 5% that was set beforehand, as do its trends."], "members": [{"member": "NbCl5(PMe3)", "note": "NbCl5(PMe3)⁺ has 1 stretched or broken Nb–P bond (3.86 Å). Without the long bond, its pieces are NbCl5 (Hirshfeld charge +0.24) and C3H9P (Hirshfeld charge +0.76). So this value isn't comparable with an intact ion's.", "ωB97M-V": 8.67, "PBE0-D3(BJ)": 8.51, "r²SCAN-D4": 8.37, "B2GP-PLYP-D3(BJ)": 8.7}, {"member": "TaCl5(PMe3)", "note": "TaCl5(PMe3)⁺ has 1 stretched or broken Ta–P bond (3.83 Å). Without the long bond, its pieces are TaCl5 (Hirshfeld charge +0.23) and C3H9P (Hirshfeld charge +0.77). So this value isn't comparable with an intact ion's.", "ωB97M-V": 8.77, "PBE0-D3(BJ)": 8.61, "r²SCAN-D4": 8.48, "B2GP-PLYP-D3(BJ)": 8.81}, {"member": "WCl5(PMe3)", "note": "ωB97M-V lies 0.32 eV outside the other functionals' range for this value, so the main value is unsure. In smaller compounds of transition metals where it did so, CCSD(T) usually lay towards the others.", "ωB97M-V": 7.98, "PBE0-D3(BJ)": 7.66, "r²SCAN-D4": 7.46, "B2GP-PLYP-D3(BJ)": 7.53}], "agreement": {"margin": 0.05, "all methods": {"on_each_member's_sign": {"agree": 3, "disagree": 0}, "on_each_pair's_order": {"agree": 3, "disagree": 0}}, "PBE0-D3(BJ) against ωB97M-V": {"on_each_member's_sign": {"agree": 3, "disagree": 0}, "on_each_pair's_order": {"agree": 3, "disagree": 0}, "mean_difference": -0.213, "mean_absolute_difference_as_percent_of_the_mean_size": 2.5, "mean_absolute_difference_in_changes_between_members_as_percent_of_their_mean_size": 20.3}, "r²SCAN-D4 against ωB97M-V": {"on_each_member's_sign": {"agree": 3, "disagree": 0}, "on_each_pair's_order": {"agree": 3, "disagree": 0}, "mean_difference": -0.37, "mean_absolute_difference_as_percent_of_the_mean_size": 4.4, "mean_absolute_difference_in_changes_between_members_as_percent_of_their_mean_size": 29.1}, "B2GP-PLYP-D3(BJ) against ωB97M-V": {"on_each_member's_sign": {"agree": 3, "disagree": 0}, "on_each_pair's_order": {"agree": 3, "disagree": 0}, "mean_difference": -0.127, "mean_absolute_difference_as_percent_of_the_mean_size": 2.0, "mean_absolute_difference_in_changes_between_members_as_percent_of_their_mean_size": 62.0}}}, {"quantity": "the adiabatic electron affinity, in eV", "methods_and_checks": ["Single points in PySCF, in a triple-zeta basis with diffuse functions (quadruple zeta for CCSD(T)), on ωB97X-D3(BJ) structures, with a shared spin–orbit shift and, unless the value is vertical, zero-point energy. A member may never have been made. Each ion has the lowest form that any start reached. Other isomers weren't searched for, and may lie lower. The check that follows covers only the members that are marked as within it. On 36 measured adiabatic electron affinities of transition metals' compounds (mostly oxides and carbonyls, with only two halides), ωB97M-V is off by a mean of 0.20 eV (9.8%), which passes the limit of 12% that was set beforehand, as do its trends."], "members": [{"member": "NbCl5(PMe3)", "ωB97M-V": 3.04, "PBE0-D3(BJ)": 2.75, "r²SCAN-D4": 2.58, "B2GP-PLYP-D3(BJ)": 2.66}, {"member": "TaCl5(PMe3)", "ωB97M-V": 2.39, "PBE0-D3(BJ)": 2.13, "r²SCAN-D4": 2.03, "B2GP-PLYP-D3(BJ)": 2.1}, {"member": "WCl5(PMe3)", "ωB97M-V": 3.32, "PBE0-D3(BJ)": 3.03, "r²SCAN-D4": 2.9, "B2GP-PLYP-D3(BJ)": 2.99}], "agreement": {"margin": 0.05, "all methods": {"on_each_member's_sign": {"agree": 3, "disagree": 0}, "on_each_pair's_order": {"agree": 3, "disagree": 0}}, "PBE0-D3(BJ) against ωB97M-V": {"on_each_member's_sign": {"agree": 3, "disagree": 0}, "on_each_pair's_order": {"agree": 3, "disagree": 0}, "mean_difference": -0.28, "mean_absolute_difference_as_percent_of_the_mean_size": 9.6, "mean_absolute_difference_in_changes_between_members_as_percent_of_their_mean_size": 3.2}, "r²SCAN-D4 against ωB97M-V": {"on_each_member's_sign": {"agree": 3, "disagree": 0}, "on_each_pair's_order": {"agree": 3, "disagree": 0}, "mean_difference": -0.413, "mean_absolute_difference_as_percent_of_the_mean_size": 14.2, "mean_absolute_difference_in_changes_between_members_as_percent_of_their_mean_size": 10.8}, "B2GP-PLYP-D3(BJ) against ωB97M-V": {"on_each_member's_sign": {"agree": 3, "disagree": 0}, "on_each_pair's_order": {"agree": 3, "disagree": 0}, "mean_difference": -0.333, "mean_absolute_difference_as_percent_of_the_mean_size": 11.4, "mean_absolute_difference_in_changes_between_members_as_percent_of_their_mean_size": 9.7}}}, {"quantity": "the peak of the total cross section for ionisation by electrons, in Å²", "methods_and_checks": ["The binary-encounter-Bethe (BEB) model, on PySCF's Hartree–Fock orbitals with its threshold moved to DFT's ionisation energy, or on G₀W₀'s levels from ωB97X-D3(BJ). Both have core potentials beyond Ne. On 1 measured peak cross section of a transition metal's compound, BEB on Hartree–Fock's levels is off by 0.30 Å² (2.0%), but that is too few to judge."], "members": [{"member": "NbCl5(PMe3)", "BEB on Hartree–Fock's levels": 30.3, "BEB on G₀W₀'s levels": 35.7}, {"member": "TaCl5(PMe3)", "BEB on Hartree–Fock's levels": 30.2, "BEB on G₀W₀'s levels": 35.4}, {"member": "WCl5(PMe3)", "BEB on Hartree–Fock's levels": 30.6, "BEB on G₀W₀'s levels": 36.4}], "agreement": {"BEB on G₀W₀'s levels against BEB on Hartree–Fock's levels": {"on_each_member's_sign": {"agree": 3, "disagree": 0}, "on_each_pair's_order": {"agree": 3, "disagree": 0}, "mean_difference": 5.47, "mean_absolute_difference_as_percent_of_the_mean_size": 18.0, "mean_absolute_difference_in_changes_between_members_as_percent_of_their_mean_size": 150.0}}}, {"quantity": "the mean static electronic polarisability, in Å³", "methods_and_checks": ["ωB97M-V without its VV10 term, in PySCF, with all electrons in x2c-TZVPPall and diffuse functions. The polarisability is the electronic part alone, from the dipole in small static fields. The check that follows covers only the members that are marked as within it. On 16 measured polarisabilities (of hydrides, halides, three metallocenes and OsO4), ωB97M-V is off by a mean of 0.31 Å³ (3.6%), which passes the limit of 6% that was set beforehand, as do its trends."], "members": [{"member": "NbCl5(PMe3)", "ωB97M-V": 27.5}, {"member": "TaCl5(PMe3)", "ωB97M-V": 26.8}, {"member": "WCl5(PMe3)", "ωB97M-V": 27.4}]}]}